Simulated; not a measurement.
{"formula": "BaTi2O5", "space_group": "Pnma", "property": "band gap under pressure", "method": {"name": "r²SCAN, from cells of slightly less and more volume with the shape and atoms relaxed, at 0 K", "program": "dft", "known_error": "In our tests of r²SCAN on nine mostly stiff crystals without moments, the gap's dE/d ln V was on average 1.0 eV from the measured one and its dE/dP 7 meV per GPa, though a soft crystal's error per GPa can be many times that."}, "notes": ["The remaining notes are on the crystal's structure and ground state.", "In a wide-gap oxide of Ti, V, Nb, Ta, Mo or W, the gap in r²SCAN is typically 0 to 15% below the measured edge of absorption, by our tests."], "caution": "Some of these results are doubtful; see the notes after them.", "structure": {"cell": {"a": 10.304, "b": 3.919, "c": 10.913}, "sites": [["Ba", "4c", 0.05, 0.25, 0.177], ["Ti", "4c", 0.1468, 0.25, 0.5923], ["Ti", "4c", 0.2662, 0.25, 0.8974], ["O", "4c", 0.0996, 0.25, 0.9246], ["O", "4c", 0.1992, 0.25, 0.417], ["O", "4c", 0.2654, 0.25, 0.7201], ["O", "4c", 0.3258, 0.25, 0.0694], ["O", "4c", 0.4893, 0.25, 0.8508]], "relaxed_in": "r²SCAN", "starting_structure": "a calculated one from the Materials Project"}, "values": {"gap_slope_with_pressure_meV_per_GPa": null, "gap_slope_with_log_volume_eV": null, "least_direct_gap_slope_with_log_volume_eV": 1.02, "hydrostatic_bulk_modulus_GPa": 99.0}, "ground_state": {"method": "r²SCAN", "program": "dft", "energy_above_hull_meV_per_atom": 1, "band_gap_eV": 3.3, "magnetic_order": "none"}, "notes_on_the_results": {"notes": ["With 2% less and more volume (steps of 0.02 in ln V), and the shape and atoms relaxed, the pressure changes by +2.20 and −1.76 GPa, which is a bulk modulus of 99.0 GPa. Each 1% of volume changes a by 0.68%, b by 0.06% and c by 0.25%.", "The r²SCAN gap changes by −33 meV when squeezed and by +43 meV when stretched. Those make no single slope. The squeezed side alone gives a dE/d ln V of 1.66 eV and the stretched side 2.16, and neither counts as a result.", "The least direct gap changes by −19 meV when squeezed and by +22 meV when stretched, so its dE/d ln V is 1.02 eV and its dE/dP is −10.3 meV per GPa."]}, "run_times": {"this_property": ["r²SCAN relaxation in a fixed cell, 8 runs (32 atoms, 90 k-points): from 21 s (2 steps) to 39 s (6 steps) on 16 vCPUs (AMD EPYC), summing to 4.4 min.", "r²SCAN single point with band energies, 3 runs (32 atoms, 24 k-points, bands at 25 k-points): 10 to 12 s each on 16 vCPUs (AMD EPYC), summing to 32 s.", "Together these used 79 vCPU-minutes."]}}